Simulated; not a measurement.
{"formula": "Ti6AgBi", "space_group": "Amm2", "property": "electric field gradients and quadrupole couplings", "method": {"name": "r²SCAN", "program": "dft", "known_error": "In our tests on 74 crystals, none a known magnet or with a U, 83 quadrupole couplings lay typically 10% from the measured ones, but small ones can be far off, and in four salts with nearly degenerate d orbitals Fe's Mössbauer splittings were mostly 1.6 to 3 times too large."}, "notes": ["The gradients are for atoms at rest. Vzz is the tensor's principal value of largest size. A coupling is the size of eQVzz/h, for the isotope's tabulated quadrupole moment Q (Stone, IAEA, INDC(NDS)-0833, 2021, and for Bi arXiv:2503.19488). A site's number counts its element's sites in the structure's order. The gradients are calculated with harder PAW data than usual, which can change the gradients at elements other than Bi by about a tenth.", "Spin–orbit coupling is left out, which can move the gradients at and beside Bi. In our tests it moved some heavy elements' by next to nothing, and Bi's in Bi₂Se₃ by over half.", "The gradients are those of the magnetic state, whose order, uneven filling of the orbitals or slight distortion can give a site a gradient or an asymmetry that the structure's symmetry forbids. Where it makes a site's atoms differ, the largest is given. An NQR line leaves out the hyperfine field of that order, which would split it.", "The remaining notes are on the crystal's structure and ground state.", "r²SCAN can give a metal moments that are too large, or that the real one lacks, and can choose the wrong order."], "caution": "Some of these results are doubtful; see the notes after them.", "values": {"sites": {"Ti1": {"Vzz_1e21_V_per_m2": 0.45, "asymmetry": 0.73, "isotope": "49Ti", "quadrupole_coupling_size_MHz": 2.67, "highest_NQR_line_MHz": 0.54}, "Ti2": {"Vzz_1e21_V_per_m2": 2.35, "asymmetry": 0.54, "isotope": "49Ti", "quadrupole_coupling_size_MHz": 14.0, "highest_NQR_line_MHz": 2.91}, "Ti3": {"Vzz_1e21_V_per_m2": 0.87, "asymmetry": 0.99, "isotope": "49Ti", "quadrupole_coupling_size_MHz": 5.21, "highest_NQR_line_MHz": 0.999}, "Ti4": {"Vzz_1e21_V_per_m2": 2.43, "asymmetry": 0.19, "isotope": "49Ti", "quadrupole_coupling_size_MHz": 14.5, "highest_NQR_line_MHz": 3.1}, "Ag": {"Vzz_1e21_V_per_m2": 2.6, "asymmetry": 0.39}, "Bi": {"Vzz_1e21_V_per_m2": 8.93, "asymmetry": 0.56, "Vzz_axis": "along b (towards a neighbouring Ti)", "isotope": "209Bi", "quadrupole_coupling_size_MHz": 91.2, "highest_NQR_line_MHz": 14.8}}}, "structure": {"cell": {"a": 4.767, "b": 6.198, "c": 9.823}, "sites": [["Ti", "2a", 0, 0, 0], ["Ti", "2b", 0.5, 0, 0.2669], ["Ti", "4d", 0, 0.2427, 0.7313], ["Ti", "4e", 0.5, 0.2273, 0.5462], ["Ag", "2a", 0, 0, 0.4696], ["Bi", "2b", 0.5, 0, 0.8073]], "relaxed_in": "r²SCAN", "starting_structure": "a calculated one from the Alexandria database"}, "ground_state": {"method": "r²SCAN", "program": "dft", "energy_above_hull_meV_per_atom": 56, "magnetic_order": "antiferromagnetic"}, "notes_on_the_results": {"notes": ["By Löwdin's projections, Bi's p orbital along the axis of Vzz holds 1.29 electrons, and the two across it 1.32 each on average. These counts move charge from anions to cations, so they compare only between sites with like neighbours, and to about 0.03 electron. In our tests an imbalance of under 0.2 electron followed the gradient poorly.", "At Ti1, Ti2, Ti3, Ti4 and Ag, a coarser mesh of k-points may change the gradient by up to a quarter, or by 0.04 × 10²¹ V/m² where it is small.", "Where the asymmetry is near 1, Vzz's sign and axis say little.", "The remaining notes are on the crystal's structure and ground state.", "Against the structure on which the magnetic orders were first compared, the lowest one's relaxation shifts atoms by up to 0.11 Å."]}, "run_times": {"this_property": ["r²SCAN single point with electric field gradients, 2 runs (16 atoms, spin-polarised, 800 eV cutoff): 2.5 min (320 k-points) and 6.2 min (640 k-points) on 16 vCPUs.", "r²SCAN single point (16 atoms, 320 k-points, spin-polarised): 1.7 min on 16 vCPUs (Intel Xeon).", "Together these used 2.8 vCPU-hours."]}}